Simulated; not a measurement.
{"formula": "YAg(SeO4)2", "space_group": "R-3", "property": "spin–orbit splittings at the band edges", "method": {"name": "r²SCAN with spin–orbit coupling", "program": "dft", "known_error": "In our tests on 11 semiconductors with no atom heavier than tellurium, r²SCAN's split-off energies were typically 5% under the measured ones (in Carrier and Wei, arXiv:cond-mat/0403409), while its gaps are usually too narrow, and its spin splittings have had only one test against measurement (Sakano et al., arXiv:1205.3005)."}, "notes": ["The bands, and so the gap, were made self-consistent with spin–orbit coupling, with no atom moved.", "The crystal has an inversion, which with time reversal keeps every level twofold, so no band's spins are split.", "Coordinates of k are in the reciprocal axes of the conventional cell.", "The remaining notes are on the crystal's structure and ground state.", "r²SCAN puts Cu's and Ag's filled d levels too high, so such a compound's gap is typically 0.8 to 1.5 eV too narrow, and can close."], "structure": {"cell": {"a": 5.141, "c": 21.967}, "sites": [["Ag", "3a", 0, 0, 0], ["Y", "3b", 0, 0, 0.5], ["Se", "6c", 0, 0, 0.2552], ["O", "6c", 0, 0, 0.3287], ["O", "18f", -0.0066, 0.2972, 0.228]], "relaxed_in": "r²SCAN", "starting_structure": "a calculated one from the Alexandria database"}, "values": {"r²SCAN_gap_without_the_coupling_eV": 3.39, "r²SCAN_gap_with_the_coupling_eV": 3.33, "valence_top_at": "zone-boundary point k = (0, 0, 1.5)", "conduction_bottom_at": "Γ", "valence_spin_splitting_meV": 0, "valence_spin_splitting_coefficient_α_eV_Å": 0, "conduction_spin_splitting_meV": 0, "conduction_spin_splitting_coefficient_α_eV_Å": 0}, "ground_state": {"method": "r²SCAN", "program": "dft", "energy_above_hull_meV_per_atom": 50, "magnetic_order": "none"}, "notes_on_the_results": {"notes": ["Without the coupling, neither edge is a threefold level that lies clear of the other bands, so no split-off energy is given."]}, "run_times": {"this_property": ["r²SCAN+SOC single point with band energies (12 atoms, 81 k-points, with a search for the band edges over many further k-points): 11 s on 16 vCPUs (AMD EPYC)."]}}